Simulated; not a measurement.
{"formula": "Hf3CoGa3", "space_group": "C2/m", "property": "Bader charges", "method": {"name": "r²SCAN, with Bader's analysis of the density", "program": "our DFT code", "known_error": "In our tests on over 100 crystals, our DFT code's and VASP's mean charges of an element differed by 0.01 e in the median, and by about 0.3 e at most, in perchlorates, where our DFT code's match a calculation with all the electrons."}, "notes": ["Sites are numbered by element in the order of the structure's list, and are given only where an element's atoms differ by 0.05 e or more.", "A Bader charge is not an oxidation state: in a salt it's usually smaller, and in an alloy it also counts how the atoms share the space.", "Our own script averages the atoms' charges, and gives any maximum of the density on a bond between two like atoms of a non-metal or metalloid to those atoms.", "Electrons between the atoms, as in an electride, count as an atom's unless the density has a maximum there.", "The values leave out spin–orbit coupling.", "The remaining notes are on the crystal's structure and ground state.", "r²SCAN puts the magnetic metals Cr, Fe and Co too low in energy beside many of their compounds, so one that has been made can seem unstable, most of all where that element is among its competing phases.", "r²SCAN can give a metal moments that are too large, or that the real one lacks, and can choose the wrong order."], "values": {"mean_charges_e": {"Hf": 1.45, "Co": -1.02, "Ga": -1.11}, "charges_of_unlike_sites_e": {"Hf1": 1.52, "Hf2": 1.36, "Hf3": 1.47, "Ga1": -0.63, "Ga2": -1.35, "Ga3": -1.35}, "mean_basin_volumes_Å3": {"Hf": 15.4, "Co": 16.1, "Ga": 19.4}}, "structure": {"cell": {"a": 9.91, "b": 3.905, "c": 13.155, "beta": 108.98}, "sites": [["Hf", "4i", 0.0214, 0, 0.377], ["Hf", "4i", 0.108, 0, 0.9248], ["Hf", "4i", 0.2374, 0, 0.2351], ["Co", "4i", 0.2614, 0, 0.6165], ["Ga", "4i", 0.3591, 0, 0.462], ["Ga", "4i", 0.384, 0, 0.9238], ["Ga", "4i", 0.481, 0, 0.7705]], "relaxed_in": "r²SCAN", "starting_structure": "a calculated one from the Alexandria database"}, "ground_state": {"method": "r²SCAN", "program": "our DFT code", "energy_above_hull_meV_per_atom": 46, "magnetic_order": "antiferromagnetic"}, "run_times": {"this_property": ["Our DFT code, r²SCAN single point with Bader charges (28 atoms, 216 k-points, spin-polarised): 8.2 min on 16 vCPUs (Intel Xeon)."]}}